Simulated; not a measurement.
{"material": "amorphous SiO₂/largely crystalline HfO₂ with an oxide layer of B, at 3.6×10¹⁴ cations/cm²", "family": "thinner and thicker dipole layers between amorphous silica and largely crystalline hafnia", "design": {"dopant": "B", "codopant": null, "share": 50, "cations": 4}, "added_cations_1e14_per_cm2": {"B": 3.63}, "method": "Learned potentials made this structure. NEP89 quenched the two films, and PET-MAD relaxed them, and then, with every mass set to 25 u, melted the middle of the stack at 5000 K, held it at 3200 K for 4.5 ps, cooled it to 1400 K in 9 ps and then to 100 K, and relaxed it. r²SCAN at 500 eV (PAW, Γ point, dipole correction) then relaxed it for up to 12 steps, towards 0.12 eV/Å. Atoms tagged 0 stayed where the potentials put them, and those tagged 2 moved as one body. The undoped stacks' and crystalline oxides' values were calculated beforehand in the DFT code, with the same PAW files. A threshold shift is the vacuum step of a blank, which is the same stack with a layer of HfO₂, less this stack's. The blank's layer has as many cations as this one. What HSE06 adds to the blank is taken from a blank with eight. No cell was tested for whether bonds still join the silica to the hafnia.", "check_against_measurements": "At this dose the method failed its check. With La, Al and Y, mean shifts from the blank were 0.165 V off, where predicting no shift gives 0.166, though the three came out in the measured order. From the stack with no layer, which wasn't the check's zero, they were 0.05 V off. The measured values were interpolated or scaled from other doses, and the other elements and quantities are unchecked at this one. No measured shift was compared for B.", "limits": "There is no silicon channel, gate metal or fixed charge, and the layer was put at the interface by hand. The potentials have no explicit long-range electrostatics. PET-MAD's energies favour large dipoles more than r²SCAN's do, so it probably exaggerates differences between layers. The slab's free faces can set its gap. The melt's height is fixed by an assumed volume for each oxide, which the added thickness mostly repeats.", "note": "This is one small glass. Its step scatters from glass to glass by 0.6 to 1.2 V, depending on the layer, so only the mean of many is a prediction. A state's shares are as the DFT code divides it among the atoms, and another division would give other shares.", "zero_of_the_shifts": "The blank only adds HfO₂ to HfO₂, which should shift nothing, yet its vacuum step lies 0.21 ± 0.05 V from that of the stack with no layer, for an unknown cause. So the zero of these shifts is unsure by about that much, and those from the blank were mostly more negative than the measured ones. This layer's mean shift is negative from the blank and positive from the stack with no layer, so the calculation doesn't show which way it moves a threshold.", "threshold_shift_of_all_cells_V": {"mean": -0.098, "standard_error": 0.08, "cells": 127, "mean_from_the_stack_with_no_layer": 0.111}, "r2SCAN": {"vacuum_step_hafnia_less_silica_eV": 0.269, "slab_gap_eV": 2.999, "highest_filled_state_shares": {"O": 0.94, "Si": 0.0, "Hf": 0.04, "B": 0.02}, "lowest_empty_state_shares": {"O": 0.65, "Si": 0.35, "Hf": 0.0, "B": 0.0}, "threshold_shift_V": -1.868, "largest_force_left_eV_per_angstrom": 0.875, "dopants": {"B": {"effective_coordination_number": 3.13, "oxygen_bond_angstrom": 1.401, "share_of_its_oxygens_on_Si": 0.15, "share_of_its_oxygens_on_Hf": 0.85}}, "Si_O_Si_bridges": 42, "oxygens_on_one_Si": 11, "O_O_bonds": 0}, "structure_from_the_learned_potentials": {"cell_angstrom": [10.5, 10.5, 28.0], "elements": "O O Si O O Si O Si Si O O O Si O O O O O O O O O O Si O O O O O Si Si O Si Si O O O O Si O O O O Si Si O Si Si Si O O Si Si O Si O O O Si O O O Si O Si O O Si O O O Si O O Hf O O O Hf O Hf O O O O O O Hf O O Hf O O O O O Hf O Hf O Hf O Hf O Hf Hf O Hf Hf Hf O Hf O O Hf O O Hf O Hf O Hf O O O O O O O O Hf Hf O Hf O O O O Hf O Hf O O O B O O B B O O B O O", "tags": "1011100100000111101111000110011001011110001000101000001011010010000110101212212112111221121111211222112222122221212121221122122111121112222112121111111111", "positions_angstrom": [[7.05, 7.435, 11.666], [4.267, 9.809, 9.015], [2.337, 2.585, 10.832], [9.33, 4.201, 16.103], [1.428, 1.663, 11.779], [1.011, 0.326, 6.968], [6.202, 9.382, 7.095], [7.348, 0.124, 12.293], [4.406, 6.244, 7.437], [1.91, 1.123, 5.867], [3.037, 5.492, 7.827], [6.726, 3.792, 5.407], [10.164, 8.204, 6.855], [1.194, 6.29, 10.127], [7.819, 0.953, 13.602], [3.333, 0.561, 13.123], [8.457, 3.17, 11.801], [7.624, 4.59, 7.825], [2.28, 9.877, 10.898], [8.693, 8.283, 13.649], [3.801, 9.237, 14.559], [3.221, 1.574, 9.952], [8.337, 10.475, 8.085], [10.288, 6.881, 9.397], [7.386, 8.302, 9.134], [1.593, 3.699, 9.549], [8.302, 9.728, 11.258], [5.408, 3.419, 7.689], [9.9, 5.67, 8.391], [1.944, 0.143, 12.346], [7.138, 8.015, 13.211], [10.489, 1.35, 7.674], [3.357, 1.663, 6.393], [1.333, 4.87, 10.866], [8.288, 2.269, 6.754], [0.059, 4.596, 11.751], [2.621, 4.056, 11.562], [6.609, 3.528, 14.701], [7.998, 8.234, 10.648], [9.252, 4.658, 5.903], [2.946, 2.609, 7.674], [0.332, 9.541, 6.242], [6.377, 9.486, 12.983], [2.288, 4.052, 8.003], [7.985, 3.82, 6.435], [8.599, 2.178, 9.389], [7.581, 2.544, 10.625], [4.647, 9.438, 7.474], [2.879, 10.484, 9.522], [0.233, 6.815, 6.22], [1.908, 10.267, 8.192], [6.268, 4.406, 8.678], [8.918, 1.454, 7.992], [4.84, 5.424, 6.071], [9.544, 4.615, 17.693], [10.433, 8.205, 8.469], [0.888, 9.851, 13.233], [6.519, 3.681, 10.088], [7.622, 9.087, 7.749], [9.323, 7.282, 10.584], [4.16, 0.255, 6.621], [5.475, 5.844, 8.645], [9.407, 4.01, 12.782], [4.175, 7.852, 7.227], [10.364, 5.351, 6.859], [8.543, 8.26, 6.696], [1.026, 4.237, 7.002], [0.134, 3.516, 15.353], [2.6, 4.541, 18.393], [4.233, 2.712, 5.477], [6.781, 1.262, 11.225], [5.255, 3.833, 6.092], [10.402, 5.957, 17.517], [6.628, 0.807, 22.532], [7.273, 5.35, 14.972], [6.631, 4.306, 22.542], [1.376, 0.805, 22.533], [8.642, 5.194, 13.53], [2.672, 9.547, 22.164], [7.959, 8.009, 18.121], [6.66, 6.121, 18.346], [9.398, 2.555, 20.773], [5.392, 0.839, 18.876], [10.106, 3.037, 13.891], [5.472, 4.331, 18.919], [9.069, 7.807, 22.585], [6.676, 6.053, 20.581], [4.238, 4.25, 17.3], [8.047, 4.393, 18.384], [6.673, 9.556, 20.575], [1.55, 6.316, 18.557], [7.942, 0.632, 18.651], [6.405, 6.944, 14.164], [2.43, 0.438, 17.902], [6.677, 2.563, 20.579], [2.915, 7.543, 18.054], [3.297, 8.183, 16.2], [1.424, 6.051, 20.581], [2.675, 2.55, 22.166], [6.628, 7.808, 22.534], [6.483, 9.5, 18.361], [0.629, 2.463, 16.445], [7.924, 9.553, 22.159], [4.144, 9.549, 20.773], [0.01, 0.804, 21.059], [7.925, 2.553, 22.163], [8.176, 1.965, 16.738], [7.925, 6.054, 22.166], [2.673, 6.048, 22.168], [0.01, 7.804, 21.06], [3.818, 7.801, 22.591], [1.493, 2.417, 18.247], [3.823, 4.299, 22.593], [0.267, 0.963, 19.002], [5.259, 7.801, 21.063], [5.586, 7.701, 18.964], [4.147, 6.051, 20.78], [6.823, 1.63, 15.194], [1.376, 7.8, 22.536], [0.013, 4.304, 21.063], [9.617, 10.455, 16.96], [0.656, 9.739, 17.982], [9.069, 0.801, 22.584], [9.396, 9.555, 20.767], [3.173, 2.592, 16.944], [3.817, 0.796, 22.586], [1.427, 2.56, 20.58], [4.811, 0.861, 15.026], [0.011, 3.862, 18.798], [7.174, 10.366, 16.558], [4.245, 0.87, 17.149], [5.264, 4.303, 21.067], [0.328, 7.987, 18.978], [7.032, 2.468, 18.476], [1.32, 4.591, 15.078], [4.149, 2.553, 20.779], [1.423, 9.552, 20.577], [9.072, 4.302, 22.587], [5.258, 0.801, 21.061], [1.472, 9.002, 16.144], [10.492, 8.516, 14.546], [1.38, 4.303, 22.541], [4.75, 9.385, 17.128], [9.397, 6.054, 20.777], [8.387, 0.548, 17.202], [2.896, 6.207, 15.683], [1.014, 6.847, 14.327], [8.579, 7.542, 16.964], [1.729, 5.897, 15.013], [5.6, 5.606, 16.657], [5.647, 2.542, 16.998], [4.014, 0.005, 14.202], [9.502, 8.073, 16.21], [7.962, 6.326, 16.648]]}, "structure_after_r2SCAN": {"cell_angstrom": [10.5, 10.5, 28.0], "elements": "O O Si O O Si O Si Si O O O Si O O O O O O O O O O Si O O O O O Si Si O Si Si O O O O Si O O O O Si Si O Si Si Si O O Si Si O Si O O O Si O O O Si O Si O O Si O O O Si O O Hf O O O Hf O Hf O O O O O O Hf O O Hf O O O O O Hf O Hf O Hf O Hf O Hf Hf O Hf Hf Hf O Hf O O Hf O O Hf O Hf O Hf O O O O O O O O Hf Hf O Hf O O O O Hf O Hf O O O B O O B B O O B O O", "tags": "1011100100000111101111000110011001011110001000101000001011010010000110101212212112111221121111211222112222122221212121221122122111121112222112121111111111", "positions_angstrom": [[7.028, 7.418, 11.63], [4.267, 9.809, 9.015], [2.24, 2.56, 10.773], [8.998, 4.282, 15.841], [1.167, 1.652, 11.522], [1.011, 0.326, 6.968], [6.202, 9.382, 7.095], [7.268, 0.121, 12.212], [4.406, 6.244, 7.437], [1.91, 1.123, 5.867], [3.037, 5.492, 7.827], [6.726, 3.792, 5.407], [10.164, 8.204, 6.855], [1.208, 6.296, 10.107], [7.689, 0.968, 13.508], [3.067, 0.714, 12.934], [8.345, 3.199, 11.736], [7.624, 4.59, 7.825], [2.176, 9.846, 10.827], [8.599, 8.43, 13.548], [3.516, 9.318, 14.262], [3.206, 1.563, 9.966], [8.337, 10.475, 8.085], [10.288, 6.881, 9.397], [7.386, 8.302, 9.134], [1.566, 3.699, 9.505], [8.261, 9.747, 11.196], [5.408, 3.419, 7.689], [9.9, 5.67, 8.391], [1.708, 0.187, 12.186], [7.061, 8.056, 13.158], [10.489, 1.35, 7.674], [3.357, 1.663, 6.393], [1.281, 4.865, 10.837], [8.288, 2.269, 6.754], [-0.048, 4.628, 11.624], [2.526, 4.007, 11.542], [6.505, 3.576, 14.458], [7.991, 8.234, 10.646], [9.252, 4.658, 5.903], [2.946, 2.609, 7.674], [0.332, 9.541, 6.242], [6.255, 9.489, 12.837], [2.288, 4.052, 8.003], [7.985, 3.82, 6.435], [8.599, 2.178, 9.389], [7.519, 2.519, 10.58], [4.647, 9.438, 7.474], [2.87, 10.475, 9.519], [0.233, 6.815, 6.22], [1.908, 10.267, 8.192], [6.268, 4.406, 8.678], [8.918, 1.454, 7.992], [4.84, 5.424, 6.071], [9.181, 4.848, 17.42], [10.433, 8.205, 8.469], [0.64, 9.927, 13.06], [6.455, 3.657, 10.063], [7.622, 9.087, 7.749], [9.331, 7.301, 10.581], [4.16, 0.255, 6.621], [5.475, 5.844, 8.645], [9.279, 4.084, 12.663], [4.175, 7.852, 7.227], [10.364, 5.351, 6.859], [8.543, 8.26, 6.696], [1.026, 4.237, 7.002], [-0.108, 3.659, 15.178], [2.306, 4.706, 18.256], [4.233, 2.712, 5.477], [6.702, 1.235, 11.118], [5.255, 3.833, 6.092], [10.364, 5.944, 17.034], [6.159, 0.958, 22.261], [7.192, 5.327, 14.906], [6.162, 4.457, 22.271], [0.908, 0.955, 22.261], [8.548, 5.303, 13.379], [2.203, 9.698, 21.892], [7.526, 8.164, 17.863], [6.318, 6.207, 18.16], [8.929, 2.705, 20.502], [5.006, 0.976, 18.612], [9.978, 3.076, 13.73], [5.057, 4.524, 18.655], [8.601, 7.957, 22.313], [6.207, 6.204, 20.309], [3.848, 4.487, 16.986], [7.709, 4.438, 18.171], [6.204, 9.707, 20.304], [1.218, 6.476, 18.322], [7.563, 0.706, 18.459], [6.394, 7.009, 14.158], [2.15, 0.749, 17.885], [6.208, 2.714, 20.307], [2.279, 8.011, 17.79], [2.892, 8.358, 15.926], [0.956, 6.201, 20.309], [2.206, 2.701, 21.895], [6.16, 7.958, 22.262], [6.056, 9.622, 18.099], [0.356, 2.642, 16.284], [7.455, 9.704, 21.888], [3.676, 9.7, 20.502], [-0.458, 0.955, 20.788], [7.456, 2.703, 21.892], [7.924, 2.016, 16.552], [7.456, 6.204, 21.894], [2.205, 6.199, 21.897], [-0.459, 7.954, 20.788], [3.349, 7.951, 22.319], [1.179, 2.632, 18.1], [3.354, 4.45, 22.321], [-0.126, 1.154, 18.751], [4.79, 7.952, 20.791], [5.142, 7.805, 18.653], [3.678, 6.202, 20.508], [6.578, 1.677, 15.033], [0.908, 7.951, 22.264], [-0.455, 4.455, 20.792], [9.311, 10.46, 16.846], [0.44, 9.883, 17.932], [8.6, 0.952, 22.312], [8.927, 9.705, 20.496], [2.852, 2.821, 16.667], [3.348, 0.946, 22.315], [0.958, 2.711, 20.308], [4.542, 0.947, 14.795], [-0.368, 4.124, 18.595], [6.841, 10.44, 16.352], [3.878, 1.076, 16.915], [4.795, 4.454, 20.795], [-0.173, 8.039, 18.717], [6.702, 2.565, 18.235], [0.986, 4.82, 14.789], [3.681, 2.704, 20.508], [0.954, 9.702, 20.305], [8.604, 4.452, 22.315], [4.79, 0.952, 20.789], [1.215, 9.516, 15.96], [10.317, 8.77, 14.56], [0.911, 4.454, 22.27], [4.283, 9.552, 16.836], [8.928, 6.204, 20.505], [8.096, 0.606, 17.058], [2.793, 6.048, 15.866], [1.239, 7.263, 14.614], [8.323, 7.65, 16.864], [1.607, 5.994, 15.099], [5.507, 5.612, 16.386], [5.362, 2.647, 16.722], [3.758, 0.112, 13.987], [9.253, 8.099, 16.07], [7.932, 6.291, 16.712]]}, "run_times": ["melt and quench of 2 cells with the learned potential PET-MAD, 64 runs (154 atoms): 2,157 to 5,452 s each on 4 vCPUs (AMD EPYC, Intel Xeon).", "r²SCAN relaxation, 128 runs (154 atoms): 102 to 802 s each on 16 vCPUs (AMD EPYC, Intel Xeon).", "HSE06 single point, 4 runs (154 atoms): 323 to 417 s each on 16 vCPUs (AMD EPYC)."]}